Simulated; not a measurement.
{"formula": "WS2", "space_group": "P6_3/mmc", "property": "point defect", "of": {"defect": "P on W's site"}, "method": {"name": "r²SCAN+rVV10 supercell at one k-point, searched from several starting structures in PBEsol, corrected for its size, and set against HSE06's band edges, with the energies of the states that are stable or nearly so from a larger supercell of 114 atoms", "program": "VASP 6.6.1, with our DFT code for the band edges and the permittivity, and pydefect 0.10.1 for the correction", "known_error": "This sort of defect wasn't checked systematically, but donors' levels deeper than 0.1 eV were 0.4 eV from measured ones on average, and anion vacancies' 0.6 eV; formation energies were 0.5 eV off for Schottky and Frenkel pairs, nearly all in halides, and a like calculation of neutral oxygen vacancies was 0.8 eV off; those tests had no larger supercell."}, "notes": ["Charges from +1 to −3 were calculated, in a supercell of 54 atoms whose images lie 9.5 Å apart. There, at one mean-value k-point, away from Γ, VASP relaxed 22 defect structures with PBEsol, and then, with r²SCAN+rVV10, the best at each charge that the defect held. A relaxation stops, often at its first step in the second functional, once it is predicted to gain under 4 meV more in the first or 8 meV in the second, and that gain is counted. One that runs out of steps may have up to 50 meV left. The size correction (after Kumagai and Oba) uses a static permittivity of 5.4 to 13.3 by axis.", "Only the nearest neighbours are listed, so longer bonds may be left out.", "The remaining notes are on the crystal's structure and ground state.", "The gap in r²SCAN+rVV10 is typically 20 to 30% too narrow, by our tests."], "caution": "Some of these results are doubtful; see the notes after them.", "structure": {"cell": {"a": 3.17, "c": 12.492}, "sites": [["W", "2c", "1/3", "2/3", 0.25], ["S", "4f", "1/3", "2/3", 0.6249]], "relaxed_in": "r²SCAN+rVV10", "starting_structure": "a measured one from the Crystallography Open Database"}, "values": {"host_band_gap_eV": 1.58, "stable_charges": [0, -1], "further_charges_may_be_stable": true, "transition_levels": [{"charges": "0/-1", "above_valence_band_eV": 0.35, "below_conduction_band_eV": 1.22}], "formation_energy_with_fermi_level_at_valence_band_top_eV": {"0": 3.27, "-1": 3.62, "-2": 5.2, "-3": 7.29}, "formation_energy_with_fermi_level_in_mid_gap_eV": 2.83, "growth_for_these_energies": {"favours_the_defect": "most", "chemical_potentials_from_elements_at_0_K_eV": {"P": -0.33, "W": -2.43}, "in_equilibrium_with": ["solid P₄S₇ from the Materials Project", "solid P₄S₉ from the Materials Project"]}, "unpaired_electrons": {"0": 1, "-1": 0}, "capture_of_a_carrier": {"charge_before": 0, "captures": "electron", "zero_phonon_line_eV": 1.22, "relaxation_energy_eV": 0.02, "mean_phonon_energy_meV": null, "huang_rhys_factor": null, "classical_barrier_to_nonradiative_capture_eV": null, "emission_peak_if_radiative_eV": 1.2, "emission_width_at_300_K_eV": 0.08}}, "ground_state": {"method": "r²SCAN+rVV10", "program": "our DFT code", "energy_above_hull_meV_per_atom": 0, "magnetic_order": "none"}, "notes_on_the_results": {"notes": ["Aligned by the mean electrostatic potential, HSE06's valence-band top lies 0.23 eV below r²SCAN+rVV10's, and its conduction-band bottom 0.20 eV above r²SCAN+rVV10's, whose gap is 1.15 eV with the supercell's settings. These values leave out spin–orbit coupling, which narrows the ground state's gap by 0.05 eV. Unless it is said below, a deep level stays put while those edges move, so its depth changes by that edge's shift.", "With r²SCAN+rVV10, VASP also relaxed the states that are stable or nearly so in a larger supercell, of 114 atoms whose images lie 13.8 Å apart, and corrected them likewise. That changed their energies by +0.10 eV at 0, −0.07 eV at −1 and −0.11 eV at −2. The results include those changes, while the structures, the relaxation that follows a capture and the energy of any state that wasn't run there are the first cell's. Counting from the valence-band top, the first cell alone gave (0/−1) at 0.52 eV. A still larger cell might move (0/−1) by up to as much again, either way.", "Not every state passed its checks in the larger supercell: at a charge of +1, a filled level lies too near an empty one there to be sure that it holds its electrons. So that cell gives no settled energy at a charge of +1. Any figure for that charge is only rough, and takes its change from the nearest states that passed, as +0.10 eV at +1.", "It isn't known whether the defect can turn positive.", "At a charge of 0, with one unpaired electron and 82% of the atoms' spin on four W, it has 4 S at 2.26 Å and 2 W at 2.72 Å, where W had 6 S at 2.41 Å (of which 2 S are now 2.80 to 2.93 Å away), and lies 0.6 Å off the site. At a charge of −1, it has 4 S at 2.26 Å and 2 W at 2.73 Å, where W had 6 S at 2.41 Å (of which 2 S are now 2.80 to 2.85 Å away), and lies 0.6 Å off the site.", "At a charge of −3 it or the atoms near it can rearrange, but the best such structure that was found seems to miss being stable by 0.51 eV (which isn't settled) where it comes nearest: it has 3 S at 2.21 Å, where W had 6 S at 2.41 Å (of which 3 S are now 2.71 to 2.76 Å away), and lies 0.4 Å off the site.", "At a charge of 0 the defect can capture an electron from the conduction-band bottom, which frees 1.22 eV. The atoms then move, by 0.9 amu^½ Å in mass-weighted distance, and give 0.02 eV to phonons, so the emission peaks at 1.20 eV. They relax too little within the cell for the phonons' energy to be told from noise, but by a classical estimate the band is 0.08 eV wide at half its height at 300 K. As it came, that energy is 36 meV, for a Huang–Rhys factor of 0.7, which is only for information. The two states' parabolas cross 14.8 eV up, which is the classical barrier to capture without light. Any error in HSE06's gap passes into these energies. With so little relaxation the barrier can't be told from noise either. In our tests in GaN, this method's emission peaks were 0.15 to 0.9 eV too low.", "This method gives each carrier all of its band edge's move from r²SCAN to HSE06, or none of it, though a carrier may really take a part. Carriers that several atoms near the defect share, or that spread widely only in the larger supercell, are given none, which may leave the calculated state too low at a charge of +1 and 0. So the energy at a charge of +1 turns on that, and isn't settled.", "These numbers aren't settled, and are only for information. With the Fermi level at the valence-band top, the formation energy came out at 3.35 eV at a charge of +1."]}, "run_times": {"this_property": ["Our DFT code, r²SCAN single point, 2 runs (6 atoms): 5 s (98 k-points) and 5 s (432 k-points) on 4 vCPUs (AMD EPYC).", "Our DFT code, r²SCAN single point with band energies, 4 runs (6 atoms): from 4 s (98 k-points, bands at 7 k-points) to 5 s (98 k-points, bands at 21 k-points) on 4 vCPUs (AMD EPYC), summing to 18 s.", "Our DFT code, HSE06 single point with band energies (6 atoms, 243 k-points, bands at 4 k-points): 33 s on 16 vCPUs (AMD EPYC).", "Our DFT code, r²SCAN DFPT Γ-point phonons, permittivity and Born charges with their ground state (6 atoms, 243 k-points, further k-points of its own for the field's response): 18 s on 16 vCPUs (AMD EPYC).", "pydefect, finite-size charge corrections, 28 runs: 2 s each on 4 vCPUs, summing to 56 s.", "Its runs, timed or not, include those on the perfect crystal, and any on an element, but not those behind its hull of competing phases."]}}